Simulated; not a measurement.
{"formula": "GdCu2Ge2", "space_group": "I4/mmm", "property": "electric field gradients and quadrupole couplings", "method": {"name": "r²SCAN", "program": "dft", "known_error": "In our tests on 74 crystals, none a known magnet or with a U, 83 quadrupole couplings lay typically 10% from the measured ones, but small ones can be far off, and in four salts with nearly degenerate d orbitals Fe's Mössbauer splittings were mostly 1.6 to 3 times too large."}, "notes": ["The gradients are for atoms at rest. Vzz is the tensor's principal value of largest size. A coupling is the size of eQVzz/h, for the isotope's tabulated quadrupole moment Q (Stone, IAEA, INDC(NDS)-0833, 2021).", "Spin–orbit coupling is left out, which can move the gradients at and beside Gd. In our tests it moved some heavy elements' by next to nothing, and Bi's in Bi₂Se₃ by over half.", "The gradient at Gd is less sure than the known error says: in our tests on three metals, Gd's was 0.4 to 1.6 times the measured one.", "The gradients are those of the magnetic state, whose order, uneven filling of the orbitals or slight distortion can give a site a gradient or an asymmetry that the structure's symmetry forbids. Where it makes a site's atoms differ, the largest is given. An NQR line leaves out the hyperfine field of that order, which would split it.", "The remaining notes are on the crystal's structure and ground state.", "r²SCAN can choose the wrong magnetic order in a metal."], "caution": "Some of these results are doubtful; see the notes after them.", "structure": {"cell": {"a": 4.063, "c": 10.226}, "sites": [["Gd", "2a", 0, 0, 0], ["Cu", "4d", 0, 0.5, 0.25], ["Ge", "4e", 0, 0, 0.3793]], "relaxed_in": "r²SCAN", "starting_structure": "a calculated one from the Open Quantum Materials Database"}, "values": {"sites": {"Gd": {"Vzz_1e21_V_per_m2": 2.8, "asymmetry": 0.0, "isotope": "155Gd", "quadrupole_coupling_size_MHz": 86.1, "highest_NQR_line_MHz": 43.0}, "Cu": {"Vzz_1e21_V_per_m2": -1.02, "asymmetry": 0.02, "Vzz_axis": "along c", "isotope": "63Cu", "quadrupole_coupling_size_MHz": 5.41, "highest_NQR_line_MHz": 2.71}, "Ge": {"Vzz_1e21_V_per_m2": 6.15, "asymmetry": 0.02, "isotope": "73Ge", "quadrupole_coupling_size_MHz": 29.1, "highest_NQR_line_MHz": 4.86}}}, "ground_state": {"method": "r²SCAN", "program": "dft", "energy_above_hull_meV_per_atom": 0, "magnetic_order": "antiferromagnetic"}, "notes_on_the_results": {"notes": ["By Löwdin's projections, Cu's d orbitals hold 9.71 electrons, and dxy + dx²−y² − (dxz + dyz)/2 − dz² is +0.02, with z along the axis of Vzz. These counts move charge from anions to cations, so they compare only between sites with like neighbours, and to about 0.03 electron. A positive imbalance makes Vzz more positive, but uneven p orbitals, which aren't counted, often outweigh it.", "At Gd and Ge, a coarser mesh of k-points may change the gradient by up to a quarter, or by 0.04 × 10²¹ V/m² where it is small.", "The remaining notes are on the crystal's structure and ground state.", "Learned potentials relaxed some other structures of this formula and put them higher, and DFT didn't calculate them, so one may still be lower."]}, "run_times": {"this_property": ["r²SCAN single point with electric field gradients, 2 runs (10 atoms, spin-polarised): 1.8 min (1,152 k-points) and 2.2 min (2,304 k-points) on 16 vCPUs (AMD EPYC).", "r²SCAN single point (10 atoms, 576 k-points, spin-polarised): 71 s on 16 vCPUs (AMD EPYC).", "Together these used 83 vCPU-minutes."]}}